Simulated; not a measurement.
{"formula": "Ca4FeNi2C5", "space_group": "C2/m", "property": "effective masses", "method": {"name": "r²SCAN without spin–orbit coupling or phonons, as the bare bands' conductivity masses, averaged over each edge's carriers at 300 K", "program": "The DFT code and BoltzTraP2 26.3.1", "known_error": "We have no test on magnets, whose masses depend strongly on the functional."}, "notes": ["A carrier's mass is the harmonic mean over directions.", "The distance to the next band is the least at one k-point, among the states within 0.1 eV of the edge.", "The masses are averaged over magnetic domains.", "The moments are held in their order, which a real crystal may have lost at 300 K. Another order, even of nearly the same energy, can halve or double a heavy mass.", "The remaining notes are on the crystal's structure and ground state.", "r²SCAN puts the magnetic metals Cr, Fe and Co too low in energy beside many of their compounds, so one that has been made can seem unstable, most of all where that element is among its competing phases.", "r²SCAN can choose the wrong magnetic order, or give one to a crystal that really has none."], "caution": "Some of these results are doubtful; see the notes after them.", "structure": {"cell": {"a": 11.094, "b": 3.837, "c": 9.701, "beta": 112.6}, "sites": [["Ca", "4i", 0.1011, 0, 0.3977], ["Ca", "4i", 0.2517, 0, 0.8347], ["Fe", "2a", 0, 0, 0], ["Ni", "4i", 0.4594, 0, 0.1643], ["C", "2b", 0, 0.5, 0], ["C", "4i", 0.3266, 0, 0.3885], ["C", "4i", 0.3979, 0, 0.3098]], "relaxed_in": "r²SCAN", "starting_structure": "a calculated one, made by putting other elements into a structure from the Materials Project or the Crystallography Open Database and relaxing it with the learned potential PET-OMat"}, "values": {"electron_mass_mₑ": 1.1, "electron_masses_by_direction_mₑ": {"at 14° from [10−1]": 0.54, "at 5° from [101]": 1.9, "along b": 2.9}, "electron_density_of_states_mass_mₑ": 2.1, "effective_density_of_conduction_states_at_300_K_per_cm3": 7.5e+19, "distance_to_the_next_conduction_band_of_its_spin_eV": 0.19, "hole_mass_mₑ": 1.4, "hole_masses_by_direction_mₑ": {"along b": 0.59, "at 7° from [10−1]": 2.5, "along [101]": 10}, "hole_density_of_states_mass_mₑ": 3.6, "effective_density_of_valence_states_at_300_K_per_cm3": 1.7e+20, "distance_to_the_next_valence_band_of_its_spin_eV": 0.29}, "ground_state": {"method": "r²SCAN", "program": "dft", "energy_above_hull_meV_per_atom": 24, "magnetic_order": "antiferromagnetic"}, "notes_on_the_results": {"notes": ["HSE06 leaves no gap, so the real crystal may be a semimetal without these band edges.", "The magnetic cell is twice as large as the crystal's primitive cell. That folds the bands, so the next band can be the same one, brought from another wavevector.", "The remaining notes are on the crystal's structure and ground state.", "Calculated moments can open a gap as narrow as this crystal's in one that is really a metal, as r²SCAN's do in TaSe₂, though a real gap may also be wider."]}, "run_times": {"this_property": ["r²SCAN single point with band energies, 6 runs (24 atoms, 120 k-points, spin-polarised): from 27 s (bands at 2 k-points) to 2.5 min (bands at 320 k-points) on 16 vCPUs (AMD EPYC), summing to 9.1 min.", "BoltzTraP2, band interpolation and Boltzmann transport (24 atoms, 12 bands, 574 irreducible k-points): 9 s on 4 vCPUs (AMD EPYC).", "Together these used 2.4 vCPU-hours."]}}